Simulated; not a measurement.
{"formula": "ScNbNi6", "space_group": "Pmm2", "property": "optical response and colour of a metal", "method": {"name": "r²SCAN", "program": "dft", "known_error": "In our tests on 21 metals, its reflectance near 633 nm missed the measured one by 4 percentage points in the median, but by 19 to 28 in copper, TiN and AuAl₂, and in an earlier test by 38 in VN."}, "notes": ["The spectrum is that of independent particles, without local fields or spin–orbit coupling. The free electrons' damping isn't calculated, but taken as 0.1 eV. The transitions between bands are smeared by 0.1 eV, and their lifetimes, which would smooth peaks and dips, are left out.", "A reflectance is a flat surface's at normal incidence, and the colour is that of its mirror reflection in daylight. They and ε are means over polarisations. The film is free-standing and has that mean ε, and the sunlight is AM1.5G. The sphere is far smaller than the wavelength, and a value for a range is a mean over photon energy.", "The lowest plasmon is taken as the first energy at which ε₁ rises through zero with an ε₂ under 2, or under 5 if that zero is sharp. The strongest peak of energy loss can lie far higher. Over 8 eV ε₁ often grazes zero, so the plasmon can be many eV wide, and another zero could have counted. Its energy hasn't been tested against measurement."], "values": {"unscreened_plasma_energy_of_free_electrons_eV": 3.17, "least_unscreened_plasma_energy_over_polarisations_eV": 2.99, "polarisation_of_plasmon_and_onset": "along b", "lowest_plasmon_eV": 9.72, "interband_onset_eV": null, "reflectance_percent": {"450 nm": 56, "550 nm": 58, "633 nm": 60, "650 nm": 60}, "permittivity_at_633_nm": {"ε1": 0.8, "ε2": 31}, "interband_ε2": {"0.5 eV": 64, "0.75 eV": 56, "1 eV": 44, "1.25 eV": 37, "1.5 eV": 32, "2 eV": 30, "3 eV": 20, "5 eV": 9.0}, "colour_CIELAB": {"L*": 81, "a*": -1, "b*": 2, "C*": 2}, "sunlight_absorbed_by_an_opaque_piece_percent": 39, "daylight_through_a_10_nm_film_percent": 16, "width_of_hyperbolic_range_eV": 0.0, "absorption_of_a_small_sphere_in_water_um2_per_um3": {"400 to 700 nm": 11, "700 to 1350 nm": 3.7}, "mean_interband_ε2_from_800_to_2500_nm": 46}, "structure": {"cell": {"a": 4.128, "b": 5.155, "c": 4.611}, "sites": [["Sc", "1a", 0, 0, 0], ["Nb", "1d", 0.5, 0.5, 0.2987], ["Ni", "1b", 0, 0.5, 0.9576], ["Ni", "1c", 0.5, 0, 0.3609], ["Ni", "2g", 0, 0.2501, 0.4915], ["Ni", "2h", 0.5, 0.2618, 0.8045]], "relaxed_in": "r²SCAN", "starting_structure": "a calculated one, made by putting other elements into a structure from the Materials Project or the Crystallography Open Database and relaxing it with the learned potential PET-OMat"}, "ground_state": {"method": "r²SCAN", "program": "dft", "energy_above_hull_meV_per_atom": 31, "magnetic_order": "none"}, "notes_on_the_results": {"notes": ["The free electrons' plasma energy is 3.17 eV (3.2 along a, 3.3 along b and 3.0 along c). The plasmon is given for light polarised along b, where the crystal conducts best. That polarisation's ε₁ first rises through zero at 0.56 eV, but with an ε₂ of 54 that is too damped to count as a plasmon. The lowest zero that is sharp, or has little loss, is the plasmon at 9.72 eV.", "For light polarised along b, the ε₂ of the transitions between bands is already over 1 at 0.3 eV, the lowest energy that is looked at, so no onset is given. A clear window, in which it stays under 1 just above the plasmon, is looked for only where the plasmon lies under 5 eV.", "At 633 nm, by axis, ε is −2.2 + 25i along a, 3.8 + 33i along b and 0.74 + 35i along c. Depending on the polarisation, it reflects 59% along a, 60% along b and 62% along c, a contrast of 3 points.", "The absorption of a small sphere of it in water has no strong, clear peak between 0.5 and 5 eV, but rises to 59 μm² per μm³ by 5 eV. The sphere's plasmon needs ε₁ near −3.5 and a small ε₂.", "From 0.67 eV to 2.65 eV, ε₁ is negative for one polarisation and positive for another, and that is the widest of several such stretches. But to count as hyperbolic it has to be larger in size than ε₂ in both, and no such range is 0.05 eV wide. Within that stretch it comes nearest at 0.80 eV, where ε is −17 + 69i along a, 11 + 48i along b and 15 + 43i along c."]}, "run_times": {"this_property": ["r²SCAN single point with independent-particle optics (8 atoms, 588 k-points, 294-point k-mesh for the optics, 140 bands, k·p interpolation between the k-points): 4.0 min on 4 vCPUs (Intel Xeon)."]}}